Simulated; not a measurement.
{"formula": "LiScTeSe", "space_group": "P3m1", "property": "orbital make-up of the electronic states", "method": {"name": "r²SCAN+rVV10, with Löwdin's projections of the states", "program": "our DFT code", "known_error": "In our tests on 61 crystals, our DFT code and VASP agreed within 0.05 eV on a centre and 1 point on a share nine times in ten, but another choice of orbitals often changes a share by 10 to 60% of itself, and typically moves a centre by 0.1 eV, or by 0.3 for an early metal's d and 0.7 for a metal's p."}, "notes": ["Our DFT code projects the states on free atoms' orbitals, made orthogonal by Löwdin's method, and our own script averages over energy, so counts and shares are approximate.", "A shell's centre is the mean energy of the middle 80% of its filled states, over all its element's atoms, and its marks are the means around their 10% and 90% points. Its count includes its share of the bonds, so a formally empty shell has one too.", "Energies are from the valence-band top, and states are counted down to −17 eV. A shell may have gaps between its marks, so its centre is a mean and needn't be a level. Weight in a distant band can pull a mark far out, and the centre too.", "The shares of the highest filled and the lowest empty state are means over any states that are degenerate with them. Those within 0.3 eV can differ, since a flatter band nearby can outweigh that state.", "The rest of the states lies in shells that aren't named, such as most elements' outer s, or in no orbital, as between the atoms. Most metals' empty p shells aren't projected on, so their neighbours' counts and shares take in part of that weight.", "The d shell of Sc is wide enough to take in part of the neighbours' states, so its weight in the filled states can be too high.", "These states are calculated without spin–orbit coupling, which would split Se 4p and Te 5p.", "The remaining notes are on the crystal's structure and ground state.", "The gap in r²SCAN+rVV10 is typically 20 to 30% too narrow, by our tests.", "With spin–orbit coupling a gap in r²SCAN+rVV10 is usually too narrow, so it needn't be nearer the real one than the gap without."], "structure": {"cell": {"a": 4.064, "c": 7.052}, "sites": [["Li", "1a", 0, 0, 0], ["Sc", "1b", "1/3", "2/3", 0.4614], ["Te", "1c", "2/3", "1/3", 0.2041], ["Se", "1a", 0, 0, 0.648]], "relaxed_in": "r²SCAN+rVV10", "starting_structure": "a calculated one, made by putting other elements into a structure from the Materials Project or the Crystallography Open Database and relaxing it with the learned potential PET-OMat"}, "values": {"filled_shells": {"Sc 3d": {"electrons_per_atom": 1.6, "centre_eV": null, "lower_mark_eV": null, "upper_mark_eV": -1.4}, "Te 5s": {"electrons_per_atom": 1.7, "centre_eV": -10.75, "lower_mark_eV": -11.2, "upper_mark_eV": -9.8}, "Te 5p": {"electrons_per_atom": 4.9, "centre_eV": -2.28, "lower_mark_eV": -3.9, "upper_mark_eV": -1.0}, "Se 4p": {"electrons_per_atom": 4.9, "centre_eV": -2.61, "lower_mark_eV": -3.8, "upper_mark_eV": -1.5}}, "shares_within_0.3_eV_of_the_valence_band_top_percent": {"Te 5p": 72, "Se 4p": 20, "Sc 3d": 6, "the rest": 2}, "shares_within_0.3_eV_of_the_conduction_band_bottom_percent": {"Sc 3d": 84, "Se 4p": 5, "Te 5p": 2, "the rest": 8}, "shares_of_the_highest_filled_state_percent": {"Te 5p": 75, "Se 4p": 23, "Sc 3d": 2, "the rest": 1}, "shares_of_the_lowest_empty_state_percent": {"Sc 3d": 84, "Se 4p": 6, "Te 5p": 1, "the rest": 9}}, "ground_state": {"method": "r²SCAN+rVV10", "program": "our DFT code", "energy_above_hull_meV_per_atom": 63, "magnetic_order": "none"}, "notes_on_the_results": {"notes": ["Part of Sc 3d lies far down, among the s bands, which pull its lower mark down to −7.5 eV, and can pull its centre too, which comes out at −2.58 eV, so neither is given as a value."]}, "run_times": {"this_property": ["Our DFT code, r²SCAN+rVV10 single point with density of states (4 atoms, 196 k-points, 2,048-point k-mesh for the density of states): 40 s on 4 vCPUs (Intel Xeon)."]}}